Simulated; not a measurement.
{"formula": "Yb2Ti2O7", "space_group": "Fd-3m", "property": "relaxed structure and ground state", "method": {"name": "HSEsol", "program": "dft", "in_general": "The crystal is relaxed with density functional theory in a plane-wave PAW code, using HSEsol, a hybrid of PBEsol with a quarter of exact exchange at short range, with spin. DFT starts from a learned potential's guess (PET-MAD or PET-OMat) where that lies near the starting structure, and from the starting structure too where the guess goes far. A few collinear magnetic orders are tried wherever a moment survives, and the relaxation keeps the starting symmetry unless such an order lowers it. All this is at 0 K, for perfectly ordered crystals, without zero-point energy, spin–orbit coupling, a Hubbard U or long-range dispersion forces. Here r²SCAN relaxes each crystal first and searches its magnetic orders. HSEsol then relaxes it again on a coarser k-mesh, and its energy is corrected to the usual mesh by the change that r²SCAN shows between the two. In HSE06, where we tested it, that leaves an error of about 2 meV per atom in an insulator, and up to 20 in a metal. Where both functionals give a crystal no moments and a gap of over 0.15 eV, and r²SCAN shows that the coarser mesh displaces its structure, that is corrected in the same way.", "caveats": ["HSEsol keeps HSE06's screening length, which HSE06's authors chose partly by its agreement with 13 solids' measured band gaps, and this crystal may have been among them."]}, "notes": ["Yb's 4f electrons are in the valence. Functionals often place such levels poorly, and we haven't tested HSEsol on them."], "values": {"volume_Å3_per_atom": 11.11, "density_g_per_cm3": 7.53, "formation_energy_eV_per_atom": -3.447, "band_gap_eV": 4.17, "least_direct_gap_eV": 4.17, "magnetic_order": "ferromagnetic", "net_spin_moment_μB_per_formula_unit": 2.0, "largest_atomic_spin_moment_μB": 0.97}, "structure": {"origin_choice": 2, "cell": {"a": 9.925}, "sites": [["Yb", "16c", 0, 0, 0], ["Ti", "16d", 0.5, 0.5, 0.5], ["O", "8a", 0.125, 0.125, 0.125], ["O", "48f", 0.4184, 0.125, 0.125]], "relaxed_in": "HSEsol", "starting_structure": "a measured one from the Crystallography Open Database", "before_relaxation": {"space_group": "Fd-3m", "origin_choice": 2, "cell": {"a": 10.034}, "sites": [["Yb", "16c", 0, 0, 0], ["Ti", "16d", 0.5, 0.5, 0.5], ["O", "8a", 0.125, 0.125, 0.125], ["O", "48f", 0.419, 0.125, 0.125]]}}, "measured": ["Measured at 293 K: a = 10.034 Å (Uno et al., Journal of the Ceramic Society of Japan 126, 341, 2018; COD 1549366). The relaxed volume is 3.2% smaller. In the measured cell, the relaxed fractional coordinates put every atom within 0.01 Å of its measured place."], "notes_on_the_results": {"notes": ["Relaxed Yb₂Ti₂O₇: space group Fd-3m, 22 atoms in the primitive cell, 11.11 Å³ per atom, 7.53 g/cm³", "Neighbours: Yb has 8 O (2 at 2.15 and 6 at 2.42 Å, the nearest two 180° apart). Ti has 6 O at 1.93 Å [TiO₆ octahedron, angles 83 to 97°]. O1 has 4 Yb at 2.15 Å. O2 has 2 Ti at 1.93 Å (130° apart) and 2 Yb at 2.42 Å. The shortest Yb–Yb distance is 3.51 Å, Yb–Ti 3.51 Å and Ti–Ti 3.51 Å.", "Formation energy: −3.447 eV per atom, from fcc Yb (space group Fm-3m), ω-Ti (space group P6/mmm, ferrimagnetic in the lowest state that our search found in HSEsol, unlike the real metal; HSEsol puts this form 27 meV per atom lower than hcp Ti) and O₂ molecules.", "Magnetism: ferromagnetic, with a net moment of 2.00 μB per formula unit (μ₀M = 0.191 T). The moments within atomic spheres, whose radii are about 0.4 of each atom's shortest bond and so grow with it, are Yb 0.97 μB. r²SCAN searched the magnetic orders from six collinear starts, and its best with opposed spins was then relaxed in HSEsol too. In HSEsol that lies 0.1 meV per Yb above parallel spins, which is too little to rank them. In r²SCAN itself, the best order with opposed spins lies 0.7 meV per Yb above parallel spins.", "r²SCAN had relaxed the crystal to 11.42 Å³ per atom.", "Band gap (HSEsol): 4.17 eV, direct, at Γ. Both edges belong to the minority spin. On this structure r²SCAN's gap is 0.71 eV, and direct."]}, "run_times": {"this_calculation": ["r²SCAN single point, 9 runs: from 7 s (22 atoms, 4×4×4 k-mesh, light settings) to 6.5 min (44 atoms, 16 k-points, spin-polarised) on 4 vCPUs, summing to 13 min.", "r²SCAN single point, 5 runs (spin-polarised): from 28 s (44 atoms, 32 k-points, light settings) to 6.0 min (44 atoms, 96 k-points) on 16 vCPUs, summing to 11 min.", "r²SCAN relaxation (22 atoms, 4×4×4 k-mesh, spin-polarised, 6 steps): 52 s on 16 vCPUs (Intel Xeon).", "HSEsol single point, 2 runs (22 atoms, 32 k-points, spin-polarised): 78 s to 3.8 min each on 16 vCPUs.", "HSEsol single point, 2 runs (44 atoms, 16 k-points, spin-polarised): 14 to 25 min each on 32 vCPUs (Intel Xeon).", "PBEsol+U single point, 2 runs (spin-polarised): 9 s (22 atoms, 2×2×2 k-mesh) and 48 s (44 atoms, 4 k-points) on 4 vCPUs (AMD EPYC).", "HSEsol relaxation (22 atoms, 32 k-points, spin-polarised, 4 steps): 6.1 min on 16 vCPUs (Intel Xeon).", "HSEsol relaxation (44 atoms, 16 k-points, spin-polarised, 4 steps): 34 min on 32 vCPUs (AMD EPYC).", "r²SCAN single point with band energies, 2 runs (22 atoms, 6×6×6 k-mesh, spin-polarised): 27 s (bands at 2 k-points) and 32 s (bands at 29 k-points) on 16 vCPUs (Intel Xeon).", "HSEsol single point with band energies (22 atoms, 3×3×3 k-mesh, bands at 1 k-point, spin-polarised): 96 s on 16 vCPUs (Intel Xeon).", "Together these used 47 vCPU-hours."]}}